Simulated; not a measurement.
{"formula": "CaS3O10", "space_group": "P2_1/c", "property": "large polarons", "method": {"name": "r²SCAN, by Fröhlich's model and Feynman's solution of it, from the band masses, the Born charges and the vibrations at Γ", "program": "dft", "known_error": "In our tests on six simple semiconductors and halides, the electrons' coupling lay within 20% of the value that follows from measurements in five (listed by Devreese, arXiv:cond-mat/0004497) and was half of it in CuCl (whose measured phonon we took from memory), and holes, edges of d or f bands and compounds of Pb, Bi or Po weren't tested."}, "notes": ["Masses are in electron masses, at the polar phonons' energy from each band edge, and α is the Fröhlich coupling. The model leaves out short-range forces, which can trap a carrier whatever its α.", "Here k is in the reciprocal vectors of the cell that is given.", "The remaining notes are on the crystal's structure and ground state.", "The gap in r²SCAN is typically 20 to 30% too narrow, by our tests."], "values": {"electron_frohlich_coupling": 3.81, "electron_polaron_binding_meV": 236, "electron_polaron_mass_m_e": 2.5, "hole_frohlich_coupling": 13.7, "hole_polaron_binding_meV": null, "hole_polaron_mass_m_e": null, "mean_longitudinal_polar_phonon_meV": 59}, "structure": {"cell": {"a": 8.425, "b": 9.075, "c": 12.935, "beta": 128.83}, "sites": [["Ca", "4e", 0.2259, 0.2253, 0.0228], ["S", "4e", 0.0556, 0.0763, 0.2128], ["S", "4e", 0.2961, 0.612, 0.1388], ["S", "4e", 0.3533, 0.6645, 0.502], ["O", "4e", 0.0078, 0.5759, 0.6728], ["O", "4e", 0.0918, 0.6552, 0.0795], ["O", "4e", 0.1182, 0.1609, 0.1497], ["O", "4e", 0.1646, 0.1045, 0.3511], ["O", "4e", 0.1784, 0.6497, 0.3488], ["O", "4e", 0.3196, 0.5644, 0.5716], ["O", "4e", 0.328, 0.0423, 0.6338], ["O", "4e", 0.3299, 0.6721, 0.0273], ["O", "4e", 0.4526, 0.6863, 0.26], ["O", "4e", 0.4608, 0.1578, 0.9793]], "relaxed_in": "r²SCAN", "starting_structure": "a calculated one from the Materials Project"}, "ground_state": {"method": "r²SCAN", "program": "dft", "energy_above_hull_meV_per_atom": 0, "magnetic_order": "none"}, "notes_on_the_results": {"notes": ["ε∞ is 2.38 and ε₀ is 5.65, and 1/ε∞ − 1/ε₀, as a mean over directions, is 0.242. The longitudinal polar modes that screen most lie between 30 and 171 meV. One mean stands for them only roughly.", "Electrons, at Γ: the conductivity mass is 1.0, and α uses ⟨√m⟩² = 0.95. Summed over the polar modes, α is 3.81, and with a mean phonon of 59 meV the length √(ħ/2mω) is 8.3 Å. The polaron is bound by 236 meV, and its mass is 2.5.", "Holes, at the zone-boundary point k = (0.5, 0, 0): the conductivity mass is 11, and α uses ⟨√m⟩² = 12. Summed over the polar modes, α is 13.66, and with a mean phonon of 59 meV the length √(ħ/2mω) is 2.3 Å. The polaron is bound by 1330 meV, and its mass is 9100. With the band's anisotropy, the coupling adds to the polaron's mass, to first order, as α = 17.48 would in a round band. By direction and band, the masses run from about 5.1 to 89 or more, so one mass stands for them only roughly. The polaron's binding and mass count as no value, since so strongly coupled a carrier may well trap itself and hop, which a large polaron's model doesn't describe. Many carriers would lie further from the edge than the band was followed, so the conductivity mass and the polaron's mass are rough.", "Each band within 0.12 eV of an edge is calculated out to 0.4 Å⁻¹ from it, and interpolated smoothly between the calculated directions. The conductivity mass is from the carriers' mean squared speed in those bands, by Boltzmann's weights. Their kT is set to two fifths of the phonons' energy, so that a parabolic band's current would be carried at that energy.", "For the coupling and the range of masses, a band is taken as a parabola in each direction, which understates α and the polaron's mass where it flattens further out. Where it doesn't reach the phonons' energy, the parabola is fitted where it comes nearest to that, and is rough. In the coupling, a split-off band counts by its Boltzmann factor at 300 K, or is left out if it's over 0.04 eV away and flat in some direction. A polaron's mass is the conductivity mass times the factor that Feynman's whole solution gives for the ellipsoid that best fits its band."]}, "run_times": {"this_property": ["r²SCAN DFPT Γ-point phonons, permittivity and Born charges with their ground state (56 atoms, 12 k-points, further k-points of its own for the field's response): 3.6 min on 16 vCPUs (AMD EPYC).", "r²SCAN single point with band energies, 4 runs (56 atoms, 12 k-points): from 11 s (bands at 10 k-points) to 77 s (bands at 105 k-points) on 16 vCPUs (AMD EPYC), summing to 3.0 min.", "Together these used 1.8 vCPU-hours."]}}